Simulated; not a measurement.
{"material": "amorphous SiO₂/largely crystalline HfO₂ with an oxide layer of 75% Lu and 25% La", "family": "dipole layers between amorphous silica and largely crystalline hafnia", "design": {"dopant": "La", "codopant": "Lu", "share": 75}, "added_cations_1e14_per_cm2": {"La": 1.81, "Lu": 5.44}, "method": "Learned potentials made this structure. NEP89 quenched the two films, and PET-MAD relaxed them, and then, with every mass set to 25 u, melted the middle of the stack at 5000 K, held it at 3200 K for 4.5 ps, cooled it to 1400 K in 9 ps and then to 100 K, and relaxed it. r²SCAN at 500 eV (PAW, Γ point, dipole correction) then relaxed it for up to 12 steps, towards 0.12 eV/Å. Atoms tagged 0 stayed where the potentials put them, and those tagged 2 moved as one body. The undoped stacks' and crystalline oxides' values were calculated beforehand in the DFT code, with the same PAW files. A threshold shift is the vacuum step of a blank, which is the same stack with a layer of HfO₂, less this stack's.", "check_against_measurements": "This method missed its check: for six elements, differences between mean shifts were 0.32 V off, where 0.25 was allowed and predicting no change gives 0.44. That supports a large change's direction, and not its size. The other quantities are unchecked. No measured shift was compared for Lu.", "limits": "There is no silicon channel, gate metal or fixed charge, and the layer was put at the interface by hand. The potentials have no explicit long-range electrostatics. PET-MAD's energies favour large dipoles more than r²SCAN's do, so it probably exaggerates differences between layers. The slab's free faces can set its gap. The melt's height is fixed by an assumed volume for each oxide, which the added thickness mostly repeats.", "note": "This is one small glass. Its step scatters from glass to glass by 0.6 to 1.2 V, depending on the layer, so only the mean of many is a prediction. A state's shares are as the DFT code divides it among the atoms, and another division would give other shares.", "zero_of_the_shifts": "The blank only adds HfO₂ to HfO₂, which should shift nothing, yet its vacuum step lies 0.26 ± 0.05 V from that of the stack with no layer, for an unknown cause. So the zero of these shifts is unsure by about that much, and those from the blank were mostly more negative than the measured ones.", "threshold_shift_of_all_cells_V": {"mean": -0.294, "standard_error": 0.073, "cells": 128, "mean_from_the_stack_with_no_layer": -0.029}, "r2SCAN": {"vacuum_step_hafnia_less_silica_eV": -2.461, "slab_gap_eV": 3.535, "highest_filled_state_shares": {"Si": 0.01, "O": 0.91, "Hf": 0.0, "Lu": 0.06, "La": 0.01}, "lowest_empty_state_shares": {"Si": 0.0, "O": 0.4, "Hf": 0.6, "Lu": 0.0, "La": 0.0}, "threshold_shift_V": 1.043, "largest_force_left_eV_per_angstrom": 0.084, "dopants": {"La": {"effective_coordination_number": 5.69, "oxygen_bond_angstrom": 2.439, "share_of_its_oxygens_on_Si": 0.42, "share_of_its_oxygens_on_Hf": 0.5}, "Lu": {"effective_coordination_number": 5.79, "oxygen_bond_angstrom": 2.252, "share_of_its_oxygens_on_Si": 0.61, "share_of_its_oxygens_on_Hf": 0.39}}, "Si_O_Si_bridges": 40, "oxygens_on_one_Si": 16, "O_O_bonds": 0}, "structure_from_the_learned_potentials": {"cell_angstrom": [10.5, 10.5, 29.0], "elements": "Si O O Si Si Si Si O O Si Si O Si O O O O O O Si O O Si O O O O Si O Si O Si O O O O O O Si O O O Si O Si O Si Si O Si O Si Si O O Si O O O O O O O Si O Si O O O O O O O O O Hf Hf Hf O O O Hf O Hf O Hf O Hf Hf Hf O O O Hf O O Hf Hf O O Hf Hf O O O Hf O O Hf O O Hf O O O O O Hf Hf O O Hf O O Hf O O Hf Hf O O O O O O O O O O O Hf O O O O O Lu O O O Lu O O Lu Lu O La O O Lu O La Lu O", "tags": "00011000001101010111011001100101111101110100111110001101111001001010101012121222221222212211211211212121112211121121212211221222211121121121112211111111111111111111", "positions_angstrom": [[0.76, 0.581, 5.894], [4.452, 4.374, 8.06], [8.65, 3.185, 6.783], [0.512, 1.561, 14.654], [9.488, 3.528, 10.404], [4.683, 7.5, 6.593], [5.706, 1.906, 5.986], [0.191, 9.733, 6.601], [2.17, 0.05, 5.242], [8.631, 1.666, 6.194], [8.171, 7.745, 10.638], [2.462, 5.838, 9.104], [9.533, 9.768, 7.743], [7.3, 3.193, 18.602], [4.379, 6.017, 5.981], [10.484, 4.154, 11.531], [1.183, 1.844, 6.819], [1.711, 1.517, 10.298], [7.968, 3.542, 10.969], [8.025, 0.651, 14.185], [5.341, 3.475, 5.722], [5.501, 9.972, 9.293], [7.123, 2.406, 11.772], [3.704, 10.429, 7.497], [3.813, 7.754, 7.949], [4.105, 1.618, 9.617], [9.841, 7.789, 10.557], [9.352, 4.511, 7.387], [2.787, 3.875, 6.083], [0.507, 4.475, 13.066], [4.206, 8.718, 5.603], [6.082, 6.58, 15.982], [10.384, 10.163, 9.066], [2.473, 8.482, 19.532], [6.601, 1.22, 10.792], [8.044, 1.569, 12.834], [7.197, 1.58, 5.444], [7.654, 9.297, 10.596], [3.175, 4.398, 9.122], [5.911, 3.163, 12.512], [8.646, 0.603, 7.436], [1.972, 5.206, 13.043], [1.56, 3.396, 7.031], [2.054, 3.38, 8.576], [3.23, 7.253, 9.443], [10.124, 5.637, 13.82], [0.721, 8.442, 11.094], [3.133, 2.098, 10.776], [4.27, 6.85, 10.593], [7.62, 7.162, 7.742], [9.89, 1.242, 5.201], [4.726, 0.668, 8.527], [6.264, 10.129, 10.731], [3.462, 1.454, 12.207], [8.622, 8.436, 7.739], [0.325, 0.714, 10.219], [7.479, 6.95, 9.362], [3.386, 3.768, 10.655], [9.51, 0.94, 14.809], [9.582, 4.357, 8.983], [0.354, 4.46, 6.752], [0.594, 10.087, 11.392], [4.675, 0.869, 5.267], [4.265, 4.461, 6.436], [9.75, 1.914, 10.236], [3.661, 10.243, 5.871], [2.032, 8.249, 10.087], [8.454, 5.859, 7.158], [1.161, 8.071, 12.614], [5.608, 1.663, 7.604], [5.178, 6.873, 18.491], [6.298, 7.531, 6.855], [2.25, 3.25, 17.941], [6.585, 1.625, 23.797], [7.877, 8.203, 18.999], [5.147, 1.624, 22.271], [3.538, 4.068, 16.172], [10.403, 5.12, 22.267], [6.26, 10.373, 21.984], [9.03, 5.118, 23.735], [3.734, 6.88, 21.792], [10.397, 1.624, 22.268], [9.798, 1.584, 19.923], [5.145, 8.626, 22.277], [3.732, 10.377, 21.789], [7.733, 10.373, 23.369], [8.992, 3.364, 21.784], [3.629, 6.946, 19.761], [7.735, 6.872, 23.369], [7.736, 3.369, 23.367], [3.912, 3.84, 14.265], [1.961, 10.456, 17.989], [3.774, 8.629, 23.749], [1.017, 4.99, 18.04], [4.771, 3.712, 17.939], [8.985, 6.874, 21.784], [3.349, 10.345, 19.577], [8.866, 10.162, 19.567], [1.333, 8.624, 23.796], [10.307, 5.088, 20.092], [2.483, 6.874, 23.374], [8.916, 3.538, 19.661], [6.268, 3.372, 21.976], [9.943, 10.321, 17.895], [4.726, 5.695, 16.028], [3.562, 3.265, 19.636], [1.019, 3.372, 21.976], [6.591, 5.12, 23.797], [0.822, 1.612, 18.254], [1.071, 1.676, 16.195], [4.552, 10.21, 17.873], [2.484, 3.372, 23.37], [0.063, 6.872, 18.09], [1.861, 5.323, 16.254], [1.012, 6.874, 21.983], [4.962, 8.79, 20.144], [1.01, 10.375, 21.983], [9.216, 6.885, 19.683], [2.48, 10.375, 23.373], [9.026, 8.624, 23.739], [7.813, 5.372, 19.777], [6.0, 8.783, 18.339], [3.776, 1.624, 23.745], [3.741, 3.37, 21.788], [6.234, 5.042, 18.574], [6.26, 6.875, 21.985], [1.339, 5.121, 23.796], [10.397, 8.625, 22.269], [5.152, 5.121, 22.272], [6.652, 6.725, 14.455], [4.082, 2.01, 16.043], [10.118, 8.647, 20.197], [8.982, 10.375, 21.782], [4.903, 4.976, 20.209], [4.75, 1.658, 19.992], [6.586, 8.623, 23.799], [2.476, 5.35, 19.353], [1.604, 0.459, 14.117], [1.333, 1.627, 23.798], [7.108, 0.051, 18.736], [0.484, 8.642, 17.103], [3.711, 7.652, 13.577], [3.779, 5.123, 23.741], [9.026, 1.619, 23.742], [6.77, 1.248, 15.08], [10.157, 3.46, 18.064], [1.619, 6.97, 14.438], [4.232, 10.291, 14.366], [5.327, 9.645, 11.969], [10.141, 7.974, 15.482], [2.9, 0.146, 16.031], [2.172, 1.633, 19.851], [0.527, 3.009, 13.874], [4.804, 1.946, 13.91], [2.873, 9.784, 12.767], [7.791, 7.118, 12.05], [6.04, 1.632, 17.375], [7.145, 5.842, 16.961], [5.917, 8.204, 16.338], [8.698, 7.28, 13.944], [7.774, 9.538, 13.977], [4.322, 5.498, 12.531], [5.657, 8.753, 13.932], [2.119, 8.566, 16.04]]}, "structure_after_r2SCAN": {"cell_angstrom": [10.5, 10.5, 29.0], "elements": "Si O O Si Si Si Si O O Si Si O Si O O O O O O Si O O Si O O O O Si O Si O Si O O O O O O Si O O O Si O Si O Si Si O Si O Si Si O O Si O O O O O O O Si O Si O O O O O O O O O Hf Hf Hf O O O Hf O Hf O Hf O Hf Hf Hf O O O Hf O O Hf Hf O O Hf Hf O O O Hf O O Hf O O Hf O O O O O Hf Hf O O Hf O O Hf O O Hf Hf O O O O O O O O O O O Hf O O O O O Lu O O O Lu O O Lu Lu O La O O Lu O La Lu O", "tags": "00011000001101010111011001100101111101110100111110001101111001001010101012121222221222212211211211212121112211121121212211221222211121121121112211111111111111111111", "positions_angstrom": [[0.76, 0.581, 5.894], [4.452, 4.374, 8.06], [8.65, 3.185, 6.783], [0.517, 1.536, 14.525], [9.503, 3.536, 10.387], [4.683, 7.5, 6.593], [5.706, 1.906, 5.986], [0.191, 9.733, 6.601], [2.17, 0.05, 5.242], [8.631, 1.666, 6.194], [8.221, 7.767, 10.571], [2.464, 5.848, 9.125], [9.533, 9.768, 7.743], [7.243, 3.203, 18.411], [4.379, 6.017, 5.981], [10.526, 4.178, 11.472], [1.183, 1.844, 6.819], [1.691, 1.537, 10.281], [7.994, 3.578, 10.966], [8.04, 0.62, 14.083], [5.341, 3.475, 5.722], [5.526, 9.956, 9.235], [7.148, 2.393, 11.68], [3.704, 10.429, 7.497], [3.813, 7.754, 7.949], [4.095, 1.593, 9.621], [9.88, 7.79, 10.416], [9.352, 4.511, 7.387], [2.787, 3.875, 6.083], [0.532, 4.477, 13.005], [4.206, 8.718, 5.603], [6.029, 6.56, 15.804], [10.397, 10.176, 9.047], [2.399, 8.451, 19.292], [6.663, 1.25, 10.636], [8.047, 1.506, 12.719], [7.197, 1.58, 5.444], [7.72, 9.322, 10.525], [3.172, 4.405, 9.111], [5.923, 3.117, 12.424], [8.646, 0.603, 7.436], [1.988, 5.214, 12.998], [1.56, 3.396, 7.031], [2.054, 3.38, 8.576], [3.25, 7.261, 9.431], [10.137, 5.612, 13.783], [0.719, 8.446, 11.031], [3.115, 2.104, 10.751], [4.312, 6.865, 10.559], [7.62, 7.162, 7.742], [9.89, 1.242, 5.201], [4.726, 0.668, 8.527], [6.331, 10.156, 10.637], [3.438, 1.435, 12.166], [8.622, 8.436, 7.739], [0.314, 0.725, 10.202], [7.469, 6.946, 9.356], [3.39, 3.767, 10.64], [9.515, 0.939, 14.701], [9.582, 4.357, 8.983], [0.354, 4.46, 6.752], [0.593, 10.085, 11.36], [4.675, 0.869, 5.267], [4.265, 4.461, 6.436], [9.738, 1.918, 10.235], [3.661, 10.243, 5.871], [2.083, 8.285, 10.088], [8.454, 5.859, 7.158], [1.115, 8.051, 12.552], [5.608, 1.663, 7.604], [5.125, 6.866, 18.307], [6.298, 7.531, 6.855], [2.189, 3.245, 17.788], [6.496, 1.622, 23.593], [7.824, 8.203, 18.799], [5.058, 1.621, 22.067], [3.488, 4.043, 16.007], [10.314, 5.116, 22.063], [6.17, 10.37, 21.78], [8.941, 5.115, 23.531], [3.644, 6.876, 21.588], [10.308, 1.62, 22.064], [9.742, 1.583, 19.756], [5.056, 8.622, 22.073], [3.642, 10.374, 21.585], [7.643, 10.369, 23.165], [8.902, 3.36, 21.58], [3.566, 6.928, 19.551], [7.646, 6.868, 23.166], [7.647, 3.365, 23.163], [3.909, 3.796, 14.135], [1.894, 10.433, 17.831], [3.685, 8.626, 23.545], [0.958, 4.972, 17.854], [4.716, 3.715, 17.766], [8.896, 6.87, 21.581], [3.289, 10.332, 19.381], [8.805, 10.155, 19.36], [1.244, 8.621, 23.592], [10.239, 5.079, 19.906], [2.393, 6.87, 23.17], [8.858, 3.534, 19.457], [6.179, 3.369, 21.772], [9.901, 10.334, 17.729], [4.667, 5.693, 15.865], [3.502, 3.26, 19.439], [0.93, 3.368, 21.772], [6.502, 5.117, 23.593], [0.763, 1.606, 18.081], [1.078, 1.684, 16.058], [4.493, 10.194, 17.694], [2.395, 3.368, 23.166], [0.02, 6.844, 17.923], [1.824, 5.304, 16.096], [0.922, 6.87, 21.779], [4.881, 8.774, 19.954], [0.92, 10.371, 21.779], [9.154, 6.88, 19.473], [2.391, 10.372, 23.169], [8.937, 8.62, 23.536], [7.756, 5.371, 19.582], [5.944, 8.774, 18.15], [3.686, 1.621, 23.542], [3.652, 3.367, 21.584], [6.178, 5.039, 18.386], [6.171, 6.871, 21.782], [1.25, 5.118, 23.592], [10.307, 8.621, 22.065], [5.062, 5.118, 22.069], [6.596, 6.692, 14.282], [4.039, 1.988, 15.922], [10.056, 8.639, 19.999], [8.893, 10.371, 21.578], [4.841, 4.978, 20.019], [4.694, 1.651, 19.808], [6.497, 8.62, 23.596], [2.409, 5.34, 19.183], [1.585, 0.404, 14.011], [1.244, 1.624, 23.594], [7.043, 0.037, 18.558], [0.534, 8.643, 17.027], [3.707, 7.677, 13.455], [3.69, 5.119, 23.538], [8.936, 1.615, 23.538], [6.775, 1.216, 14.963], [10.091, 3.446, 17.874], [1.644, 6.98, 14.361], [4.236, 10.262, 14.26], [5.391, 9.712, 11.886], [10.187, 8.01, 15.401], [2.893, 0.117, 15.884], [2.119, 1.618, 19.674], [0.555, 2.984, 13.76], [4.821, 1.907, 13.792], [2.87, 9.745, 12.637], [7.9, 7.157, 12.0], [6.001, 1.628, 17.208], [7.106, 5.831, 16.78], [5.896, 8.182, 16.177], [8.719, 7.264, 13.907], [7.805, 9.506, 13.922], [4.349, 5.499, 12.464], [5.668, 8.756, 13.794], [2.176, 8.501, 15.99]]}, "run_times": ["melt and quench of 2 cells with the learned potential PET-MAD, 64 runs (164 atoms): 2,063 to 4,478 s each on 4 vCPUs (AMD EPYC, Intel Xeon).", "r²SCAN relaxation, 128 runs (164 atoms): 134 to 1,118 s each on 16 vCPUs (AMD EPYC, Intel Xeon).", "HSE06 single point, 4 runs (164 atoms): 460 to 933 s each on 16 vCPUs (AMD EPYC, Intel Xeon)."]}